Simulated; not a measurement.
{"formula": "Co3Se8", "space_group": "R-3", "property": "Bader charges", "method": {"name": "r²SCAN, with Bader's analysis of the density", "program": "our DFT code", "known_error": "In our tests on over 100 crystals, our DFT code's and VASP's mean charges of an element differed by 0.01 e in the median, and by about 0.3 e at most, in perchlorates, where our DFT code's match a calculation with all the electrons."}, "notes": ["A Bader charge is not an oxidation state: in a salt it's usually smaller, and in an alloy it also counts how the atoms share the space.", "Our own script averages the atoms' charges, and gives any maximum of the density on a bond between two like atoms of a non-metal or metalloid to those atoms.", "Electrons between the atoms, as in an electride, count as an atom's unless the density has a maximum there.", "The remaining notes are on the crystal's structure and ground state.", "Without a U, r²SCAN can turn an insulating sulfide or selenide with moments into a metal, as r²SCAN did GaV₄S₈ in our tests, though most such metals had no gap in HSE06 either.", "r²SCAN can give a metal moments that are too large, or that the real one lacks, and can choose the wrong order."], "structure": {"cell": {"a": 8.32, "c": 9.986}, "sites": [["Co", "9d", 0.5, 0, 0.5], ["Se", "6c", 0, 0, 0.123], ["Se", "18f", 0.0088, 0.2601, 0.3715]], "relaxed_in": "r²SCAN", "starting_structure": "a calculated one, made by putting other elements into a structure from the Materials Project or the Crystallography Open Database and relaxing it with the learned potential PET-OMat"}, "values": {"mean_charges_e": {"Co": 0.55, "Se": -0.21}, "mean_basin_volumes_Å3": {"Co": 10.7, "Se": 20.9}}, "ground_state": {"method": "r²SCAN", "program": "our DFT code", "energy_above_hull_meV_per_atom": 11, "magnetic_order": "ferromagnetic"}, "run_times": {"this_property": ["Our DFT code, r²SCAN single point with Bader charges (11 atoms, 432 k-points, spin-polarised): 47 s on 16 vCPUs (AMD EPYC)."]}}